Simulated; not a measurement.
{"material": "amorphous SiO₂/largely crystalline HfO₂ with an oxide layer of 50% La and 50% Na, at 10.9×10¹⁴ cations/cm²", "family": "thinner and thicker dipole layers between amorphous silica and largely crystalline hafnia", "design": {"dopant": "Na", "codopant": "La", "share": 50, "cations": 12}, "added_cations_1e14_per_cm2": {"La": 5.44, "Na": 5.44}, "method": "Learned potentials made this structure. NEP89 quenched the two films, and PET-MAD relaxed them, and then, with every mass set to 25 u, melted the middle of the stack at 5000 K, held it at 3200 K for 4.5 ps, cooled it to 1400 K in 9 ps and then to 100 K, and relaxed it. r²SCAN at 500 eV (PAW, Γ point, dipole correction) then relaxed it for up to 12 steps, towards 0.12 eV/Å. Atoms tagged 0 stayed where the potentials put them, and those tagged 2 moved as one body. The undoped stacks' and crystalline oxides' values were calculated beforehand in the DFT code, with the same PAW files. A threshold shift is the vacuum step of a blank, which is the same stack with a layer of HfO₂, less this stack's. The blank's layer has as many cations as this one. What HSE06 adds to the blank is taken from a blank with eight. No cell was tested for whether bonds still join the silica to the hafnia.", "check_against_measurements": "At this dose the method failed its check. With La, Al and Y, mean shifts from the blank were 0.37 V off, where predicting no shift gives 0.29, though the three came out in the measured order. From the stack with no layer, which wasn't the check's zero, they were 0.20 V off. The measured values were interpolated or scaled from other doses, and the other elements and quantities are unchecked at this one. Measured with La alone, in other stacks: −55 mV for each 10¹⁴/cm² (Suarez-Segovia et al., IEEE Electron Device Letters), and −0.35 V from a cap of unknown dose (Sato et al., VLSI Symposium 2008). No measured shift was compared for Na.", "limits": "There is no silicon channel, gate metal or fixed charge, and the layer was put at the interface by hand. The potentials have no explicit long-range electrostatics. PET-MAD's energies favour large dipoles more than r²SCAN's do, so it probably exaggerates differences between layers. The slab's free faces can set its gap. The melt's height is fixed by an assumed volume for each oxide, which the added thickness mostly repeats.", "note": "This is one small glass. Its step scatters from glass to glass by 0.6 to 1.2 V, depending on the layer, so only the mean of many is a prediction. A state's shares are as the DFT code divides it among the atoms, and another division would give other shares.", "zero_of_the_shifts": "The blank only adds HfO₂ to HfO₂, which should shift nothing, yet its vacuum step lies 0.41 ± 0.05 V from that of the stack with no layer, for an unknown cause. So the zero of these shifts is unsure by about that much, and those from the blank were mostly more negative than the measured ones.", "threshold_shift_of_all_cells_V": {"mean": -1.613, "standard_error": 0.081, "cells": 126, "mean_from_the_stack_with_no_layer": -1.198}, "r2SCAN": {"vacuum_step_hafnia_less_silica_eV": 1.36, "slab_gap_eV": 2.913, "highest_filled_state_shares": {"Si": 0.0, "O": 0.93, "Hf": 0.02, "La": 0.04, "Na": 0.01}, "lowest_empty_state_shares": {"Si": 0.26, "O": 0.62, "Hf": 0.0, "La": 0.0, "Na": 0.11}, "threshold_shift_V": -3.113, "largest_force_left_eV_per_angstrom": 0.088, "dopants": {"La": {"effective_coordination_number": 5.35, "oxygen_bond_angstrom": 2.426, "share_of_its_oxygens_on_Si": 0.38, "share_of_its_oxygens_on_Hf": 0.54}, "Na": {"effective_coordination_number": 3.51, "oxygen_bond_angstrom": 2.291, "share_of_its_oxygens_on_Si": 0.58, "share_of_its_oxygens_on_Hf": 0.37}}, "Si_O_Si_bridges": 45, "oxygens_on_one_Si": 7, "O_O_bonds": 0}, "structure_from_the_learned_potentials": {"cell_angstrom": [10.5, 10.5, 30.0], "elements": "Si O O O O O O O O O Si O Si O O Si Si Si O O O O Si O O O O O Si O O Si O O O Si Si O O O O O O O O Si O Si O O Si Si Si O Si Si Si Si O O Si O O Si O O O Si O O Si O O O Hf Hf Hf O O Hf Hf O O O O Hf O O O Hf O O Hf O O O Hf O O Hf Hf Hf O Hf O O O O Hf O Hf O O O Hf Hf O O O O Hf O Hf O Hf O O O O Hf O O O O O O O Hf O O O O Hf Hf O La O O O La La La O O O La Na O O O Na O La Na Na Na Na O", "tags": "101111111000101100001001001001001111110001001000101111111000110011000111211211111111222211121212121221211221222221112122212122121222112111211222111111111111111111111111", "positions_angstrom": [[6.451, 4.244, 11.889], [1.604, 3.578, 8.626], [9.121, 1.529, 9.657], [9.569, 1.131, 12.196], [7.739, 5.479, 12.016], [7.964, 9.705, 9.848], [7.671, 3.102, 12.346], [6.069, 4.614, 10.258], [5.36, 9.419, 10.582], [5.848, 6.997, 8.989], [1.526, 3.075, 7.093], [8.261, 9.441, 5.362], [8.011, 1.538, 12.752], [1.726, 1.472, 7.028], [9.485, 7.459, 12.06], [10.257, 7.483, 13.528], [8.939, 3.014, 6.008], [4.393, 4.19, 7.035], [9.164, 0.213, 7.485], [5.529, 4.785, 5.976], [4.498, 1.286, 10.186], [5.599, 0.946, 6.19], [9.341, 0.075, 5.867], [0.605, 8.826, 13.784], [7.541, 5.536, 7.546], [2.897, 3.779, 6.429], [4.858, 9.603, 15.954], [0.413, 10.182, 5.605], [8.28, 0.438, 8.805], [0.705, 6.134, 13.295], [4.138, 5.215, 8.268], [7.196, 8.347, 5.994], [0.959, 4.454, 11.223], [7.068, 8.166, 11.817], [0.236, 10.019, 10.265], [10.236, 0.996, 10.718], [1.406, 9.162, 9.488], [5.485, 5.322, 12.821], [1.435, 9.415, 7.845], [3.192, 10.084, 5.957], [8.231, 4.339, 5.305], [3.328, 1.411, 12.634], [5.116, 2.912, 7.731], [6.744, 0.899, 8.52], [8.319, 6.792, 9.818], [7.1, 5.345, 5.986], [7.702, 2.66, 7.032], [7.386, 6.855, 8.49], [2.8, 9.744, 10.155], [7.171, 6.848, 5.306], [1.683, 3.337, 10.256], [5.044, 5.686, 9.607], [4.084, 2.194, 11.46], [1.035, 1.917, 10.585], [4.28, 10.269, 9.765], [8.069, 6.947, 11.472], [6.88, 9.606, 11.08], [1.708, 10.411, 6.589], [7.702, 8.119, 7.523], [9.097, 1.572, 5.216], [4.078, 6.027, 12.373], [2.959, 4.937, 12.912], [4.488, 10.1, 8.186], [6.295, 1.896, 7.329], [1.31, 7.614, 9.641], [5.3, 2.995, 12.134], [5.653, 8.899, 6.012], [4.717, 10.113, 6.577], [10.487, 3.394, 6.519], [3.215, 3.349, 10.67], [1.325, 4.713, 12.869], [3.998, 6.17, 10.729], [4.703, 6.006, 24.784], [3.619, 5.095, 16.307], [5.629, 4.572, 16.967], [6.142, 9.51, 23.257], [7.485, 4.466, 20.667], [7.462, 3.798, 16.267], [2.767, 7.656, 16.813], [10.327, 5.571, 19.451], [5.218, 7.456, 19.951], [0.372, 9.881, 16.731], [6.357, 2.783, 21.063], [7.831, 1.537, 18.283], [2.261, 6.008, 24.732], [0.891, 2.509, 23.252], [9.954, 9.508, 24.783], [5.027, 0.759, 22.966], [6.16, 5.989, 21.1], [8.632, 3.332, 17.739], [1.298, 0.742, 18.856], [10.276, 7.759, 22.969], [8.06, 8.248, 20.643], [5.028, 7.758, 22.97], [4.065, 3.987, 18.838], [10.277, 4.259, 22.968], [9.554, 0.171, 18.066], [2.261, 2.509, 24.725], [1.135, 7.139, 18.882], [8.807, 4.257, 24.361], [6.144, 2.508, 23.262], [5.231, 2.436, 19.394], [9.954, 6.008, 24.783], [2.021, 7.752, 20.605], [6.229, 9.011, 21.039], [5.027, 4.257, 22.969], [2.303, 0.756, 22.77], [9.985, 2.054, 16.958], [0.892, 6.009, 23.257], [2.261, 9.512, 24.73], [3.555, 4.256, 24.358], [7.512, 2.511, 24.739], [7.555, 4.254, 22.776], [6.674, 4.038, 18.755], [2.641, 4.168, 20.596], [2.985, 6.018, 18.002], [7.555, 0.764, 22.777], [8.812, 6.307, 20.586], [7.554, 7.758, 22.776], [4.702, 9.508, 24.781], [3.555, 0.757, 24.355], [1.124, 2.635, 21.116], [6.141, 6.007, 23.259], [1.226, 9.539, 21.151], [3.556, 7.757, 24.359], [7.512, 9.512, 24.73], [3.446, 6.148, 20.284], [2.305, 4.26, 22.771], [7.058, 7.67, 19.022], [8.806, 7.758, 24.36], [9.955, 2.507, 24.781], [10.276, 0.758, 22.965], [9.419, 5.486, 17.66], [3.56, 8.692, 19.728], [4.702, 2.506, 24.784], [3.588, 2.233, 20.604], [4.807, 0.888, 18.289], [1.992, 0.929, 20.662], [7.512, 6.009, 24.732], [4.919, 6.521, 18.135], [1.078, 5.876, 21.171], [2.304, 7.758, 22.775], [0.892, 9.508, 23.256], [8.807, 0.758, 24.36], [6.376, 6.165, 15.886], [3.397, 2.872, 14.555], [7.042, 0.416, 12.013], [1.058, 3.467, 13.82], [5.069, 2.818, 16.168], [8.091, 7.37, 16.878], [4.532, 7.452, 15.314], [2.918, 10.071, 17.349], [9.228, 9.486, 19.672], [8.114, 1.265, 14.323], [1.563, 4.499, 18.911], [6.456, 0.784, 16.376], [1.605, 2.662, 17.568], [9.291, 7.134, 14.784], [2.245, 1.281, 15.71], [3.844, 7.432, 13.078], [0.714, 7.778, 16.089], [8.214, 9.716, 16.895], [0.116, 0.757, 14.891], [2.658, 9.383, 12.574], [10.477, 6.23, 10.417], [2.353, 6.641, 8.064], [8.123, 4.955, 14.378], [9.192, 3.83, 19.75]]}, "structure_after_r2SCAN": {"cell_angstrom": [10.5, 10.5, 30.0], "elements": "Si O O O O O O O O O Si O Si O O Si Si Si O O O O Si O O O O O Si O O Si O O O Si Si O O O O O O O O Si O Si O O Si Si Si O Si Si Si Si O O Si O O Si O O O Si O O Si O O O Hf Hf Hf O O Hf Hf O O O O Hf O O O Hf O O Hf O O O Hf O O Hf Hf Hf O Hf O O O O Hf O Hf O O O Hf Hf O O O O Hf O Hf O Hf O O O O Hf O O O O O O O Hf O O O O Hf Hf O La O O O La La La O O O La Na O O O Na O La Na Na Na Na O", "tags": "101111111000101100001001001001001111110001001000101111111000110011000111211211111111222211121212121221211221222221112122212122121222112111211222111111111111111111111111", "positions_angstrom": [[6.522, 4.268, 11.845], [1.604, 3.578, 8.626], [9.152, 1.536, 9.614], [9.647, 1.167, 12.115], [7.81, 5.499, 11.979], [7.976, 9.692, 9.818], [7.728, 3.102, 12.204], [6.118, 4.615, 10.209], [5.39, 9.425, 10.597], [5.848, 6.997, 8.989], [1.526, 3.075, 7.093], [8.261, 9.441, 5.362], [8.103, 1.571, 12.677], [1.726, 1.472, 7.028], [9.596, 7.487, 11.906], [10.448, 7.576, 13.332], [8.939, 3.014, 6.008], [4.393, 4.19, 7.035], [9.164, 0.213, 7.485], [5.529, 4.785, 5.976], [4.575, 1.297, 10.147], [5.599, 0.946, 6.19], [9.341, 0.075, 5.867], [0.833, 8.894, 13.486], [7.541, 5.536, 7.546], [2.897, 3.779, 6.429], [5.224, 9.703, 15.755], [0.413, 10.182, 5.605], [8.28, 0.438, 8.805], [0.778, 6.143, 13.154], [4.138, 5.215, 8.268], [7.196, 8.347, 5.994], [1.001, 4.406, 11.186], [7.138, 8.167, 11.803], [0.237, 10.004, 10.212], [10.294, 0.997, 10.648], [1.43, 9.153, 9.495], [5.537, 5.361, 12.738], [1.435, 9.415, 7.845], [3.192, 10.084, 5.957], [8.231, 4.339, 5.305], [3.377, 1.427, 12.566], [5.116, 2.912, 7.731], [6.744, 0.899, 8.52], [8.35, 6.792, 9.776], [7.1, 5.345, 5.986], [7.702, 2.66, 7.032], [7.386, 6.855, 8.49], [2.824, 9.764, 10.139], [7.171, 6.848, 5.306], [1.744, 3.311, 10.237], [5.063, 5.672, 9.596], [4.149, 2.209, 11.419], [1.127, 1.864, 10.503], [4.314, 10.275, 9.773], [8.153, 6.964, 11.436], [6.923, 9.608, 11.077], [1.708, 10.411, 6.589], [7.702, 8.119, 7.523], [9.097, 1.572, 5.216], [4.119, 6.065, 12.322], [3.02, 4.958, 12.831], [4.488, 10.1, 8.186], [6.295, 1.896, 7.329], [1.36, 7.602, 9.626], [5.347, 3.027, 12.116], [5.653, 8.899, 6.012], [4.717, 10.113, 6.577], [10.487, 3.394, 6.519], [3.289, 3.35, 10.592], [1.394, 4.708, 12.813], [4.005, 6.179, 10.681], [5.091, 6.154, 24.52], [3.973, 5.195, 16.066], [5.983, 4.68, 16.766], [6.53, 9.657, 22.994], [7.868, 4.606, 20.42], [7.796, 3.842, 16.062], [3.097, 7.763, 16.539], [10.697, 5.689, 19.194], [5.563, 7.598, 19.703], [0.75, 10.025, 16.486], [6.736, 2.921, 20.823], [8.255, 1.641, 18.113], [2.65, 6.156, 24.469], [1.28, 2.656, 22.988], [10.342, 9.656, 24.52], [5.415, 0.907, 22.702], [6.546, 6.141, 20.838], [8.998, 3.452, 17.521], [1.588, 0.87, 18.647], [10.664, 7.906, 22.706], [8.404, 8.365, 20.407], [5.416, 7.905, 22.707], [4.458, 4.138, 18.612], [10.666, 4.407, 22.704], [9.942, 0.301, 17.877], [2.65, 2.656, 24.462], [1.485, 7.273, 18.615], [9.196, 4.404, 24.097], [6.533, 2.656, 22.998], [5.591, 2.567, 19.19], [10.342, 6.155, 24.52], [2.366, 7.893, 20.341], [6.574, 9.153, 20.786], [5.416, 4.404, 22.706], [2.691, 0.903, 22.506], [10.349, 2.194, 16.716], [1.281, 6.156, 22.994], [2.65, 9.659, 24.467], [3.943, 4.403, 24.094], [7.901, 2.658, 24.476], [7.944, 4.401, 22.513], [7.054, 4.167, 18.528], [3.016, 4.319, 20.352], [3.328, 6.15, 17.751], [7.943, 0.911, 22.513], [9.175, 6.443, 20.3], [7.942, 7.905, 22.512], [5.091, 9.655, 24.518], [3.944, 0.904, 24.092], [1.501, 2.784, 20.851], [6.53, 6.154, 22.996], [1.61, 9.683, 20.895], [3.945, 7.904, 24.096], [7.9, 9.659, 24.467], [3.809, 6.299, 20.036], [2.693, 4.407, 22.508], [7.384, 7.809, 18.79], [9.195, 7.905, 24.096], [10.344, 2.654, 24.517], [10.664, 0.905, 22.702], [9.787, 5.588, 17.397], [3.893, 8.821, 19.428], [5.091, 2.653, 24.52], [3.956, 2.39, 20.378], [5.149, 1.004, 18.117], [2.368, 1.078, 20.42], [7.901, 6.157, 24.469], [5.262, 6.664, 17.863], [1.446, 6.007, 20.902], [2.693, 7.905, 22.512], [1.28, 9.656, 22.992], [9.196, 0.905, 24.097], [6.754, 6.236, 15.673], [3.715, 3.032, 14.482], [7.114, 0.426, 11.986], [1.136, 3.47, 13.765], [5.406, 2.919, 15.981], [8.422, 7.518, 16.706], [4.91, 7.553, 15.135], [3.258, 10.173, 17.133], [9.612, 9.537, 19.418], [8.257, 1.355, 14.236], [1.946, 4.638, 18.651], [6.813, 0.878, 16.232], [1.93, 2.768, 17.402], [9.507, 7.3, 14.607], [2.589, 1.441, 15.566], [3.917, 7.478, 12.995], [1.011, 7.896, 15.902], [8.609, 9.853, 16.68], [0.442, 0.97, 14.719], [2.858, 9.469, 12.564], [10.526, 6.146, 10.289], [2.544, 6.82, 8.049], [8.468, 5.078, 14.307], [9.578, 3.961, 19.515]]}, "run_times": ["melt and quench of 2 cells with the learned potential PET-MAD, 64 runs (168 atoms): 3,001 to 10,819 s each on 4 vCPUs (AMD EPYC, Intel Xeon).", "r²SCAN relaxation, 126 runs (168 atoms): 140 to 1,086 s each on 16 vCPUs (AMD EPYC, Intel Xeon).", "HSE06 single point, 4 runs (168 atoms): 629 to 934 s each on 16 vCPUs (AMD EPYC, Intel Xeon)."]}